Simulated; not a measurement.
{"formula": "AgHg2AlTe4", "space_group": "I-42m", "property": "point defect", "of": {"defect": "Ag vacancy"}, "method": {"name": "DD-RSH-CAM supercell at one k-point, with the atoms held where r²SCAN+rVV10 left them after a search in PBEsol, and corrected for its size", "program": "VASP 6.6.1, with our DFT code for the band gap and the permittivities, and pydefect 0.10.1 for the correction", "known_error": "This sort of defect wasn't checked systematically, but donors' levels deeper than 0.1 eV were 0.4 eV from measured ones on average, and anion vacancies' 0.2 eV."}, "notes": ["Charges from +1 to −1 were calculated, in a supercell of 48 atoms whose images lie 11.9 Å apart. There, at one mean-value k-point, away from Γ, VASP relaxed six defect structures with PBEsol, and then, with r²SCAN+rVV10, the best at each charge that the defect held. A relaxation stops, often at its first step in the second functional, once it is predicted to gain under 4 meV more in the first or 8 meV in the second, and that gain is counted. One that runs out of steps may have up to 50 meV left. The size correction (after Kumagai and Oba) uses a static permittivity of 14.5 to 18.3 by axis.", "A shallow level's depth isn't the hybrid's own, since the model takes its mass and permittivity from the study in r²SCAN.", "The remaining notes are on the crystal's structure and ground state.", "The ground state's two gaps alone don't show whether spin–orbit coupling has inverted the bands.", "r²SCAN+rVV10 puts Cu's and Ag's filled d levels too high, so such a compound's gap is typically 0.6 to 1.1 eV too narrow, and can close.", "With spin–orbit coupling a gap in r²SCAN+rVV10 is usually too narrow, unless the bands are inverted, so it needn't be nearer the real one than the gap without."], "caution": "Some of these results are doubtful; see the notes after them.", "structure": {"cell": {"a": 6.433, "c": 12.531}, "sites": [["Ag", "2a", 0, 0, 0], ["Hg", "4d", 0, 0.5, 0.25], ["Al", "2b", 0, 0, 0.5], ["Te", "8i", 0.2401, 0.2401, 0.3834]], "relaxed_in": "r²SCAN+rVV10", "starting_structure": "a calculated one from the Alexandria database"}, "values": {"host_band_gap_eV": 1.21, "stable_charges": [0, -1], "transition_levels": [{"charges": "0/-1", "above_valence_band_eV": 0.02, "below_conduction_band_eV": 1.19, "kind": "shallow acceptor"}]}, "ground_state": {"method": "r²SCAN+rVV10", "program": "our DFT code", "energy_above_hull_meV_per_atom": 2, "magnetic_order": "none"}, "notes_on_the_results": {"notes": ["VASP then ran DD-RSH-CAM on two of the defect's structures and on the perfect cell, with the atoms held. Those are the states that were stable in r²SCAN or might become so, and the hybrid hasn't tested any other charge. The valence-band top is the perfect cell's highest level, moved by r²SCAN's step from its k-point to the true top, and the gap of 1.2 eV is DD-RSH-CAM's by our DFT code. These values leave out spin–orbit coupling, which narrows the ground state's gap by 0.21 eV. DD-RSH-CAM's share of exact exchange falls from 100% at short range to 10% at long range, which is the inverse of the crystal's electronic permittivity, and is half way between at 0.4 Å.", "As the Fermi level rises through the gap, the defect's charge goes from 0 to −1. (0/−1) is shallow: no deeper state of its hole was found, and a hydrogen-like model with a calculated band mass of 0.48 free-electron masses binds it by roughly 0.023 eV. No positive state was found to be stable in the gap.", "Counting from the valence-band top, the study from r²SCAN+rVV10's energies, in HSE06's gap of 1.0 eV, has (0/−1) shallow, about 0.023 eV from the valence-band top by a hydrogen-like model.", "At a charge of −1, its 4 nearest Te (at first 2.78 Å away) move about 0.2 Å inwards.", "In DD-RSH-CAM some of the charge is in a band at a charge of 0, so that state is left out.", "These further numbers aren't settled. A state at a charge of 0 isn't counted, since some of the charge is in a band. If it is counted, then by DD-RSH-CAM's own states, at 0 and −1, (0/−1) lies 0.08 eV above the valence-band top. The energy of so spread a hole depends on the cell. At its one k-point, the perfect crystal's highest filled level lies 0.15 eV below the valence-band top, and the hole gains up to 0.15 eV by exchange with itself."]}, "run_times": {"this_property": ["Our DFT code, r²SCAN DFPT permittivity and Born charges with their ground state (8 atoms, 147 k-points, further k-points of its own for the field's response): 45 s on 16 vCPUs (AMD EPYC).", "Our DFT code, RPA@r²SCAN dielectric matrix at one q-point with its ground state (8 atoms, 4 k-points, 1,082 empty bands, 150 eV screening cutoff): 28 s on 16 vCPUs (AMD EPYC).", "Our DFT code, DD-RSH-CAM single point (8 atoms, 75 k-points): 78 s on 16 vCPUs (AMD EPYC).", "Our DFT code, DD-RSH-CAM's screened stand-in single point with band energies (8 atoms, 75 k-points, bands at 2 k-points): 1.7 min on 16 vCPUs (AMD EPYC).", "Our DFT code, r²SCAN single point, 2 runs (8 atoms): 5 s (32 k-points) and 15 s (147 k-points) on 4 vCPUs (AMD EPYC).", "Our DFT code, r²SCAN single point with band energies, 3 runs (8 atoms): from 11 s (75 k-points, bands at 4 k-points) to 24 s (5×5×5 k-mesh, bands at 61 k-points) on 4 vCPUs (AMD EPYC), summing to 50 s.", "Our DFT code, HSE06 single point with band energies (8 atoms, 75 k-points, bands at 2 k-points): 68 s on 16 vCPUs (AMD EPYC).", "Our DFT code, HSE06 single point (8 atoms, 75 k-points): 53 s on 16 vCPUs (AMD EPYC).", "Our DFT code, r²SCAN DFPT Γ-point phonons, permittivity and Born charges with their ground state (8 atoms, 147 k-points, further k-points of its own for the field's response): 84 s on 16 vCPUs (AMD EPYC).", "pydefect, finite-size charge corrections, 6 runs: 2 to 3 s each on 4 vCPUs (AMD EPYC), summing to 16 s.", "Its runs, timed or not, include those on the perfect crystal, and the semilocal search for the defect's structures."]}}